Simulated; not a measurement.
{"formula": "W2Mn5AlB2", "space_group": "P4/mbm", "property": "magnetic ground state among collinear orders", "method": {"name": "r²SCAN", "program": "dft", "known_error": "On metals of V to Ni other than oxides and halides in our tests, it told rightly whether a magnet has a net moment or is an antiferromagnet in 82 of 96, made strong magnets' net moments 14% too large on average, and gave moments to 13 of 22 that have no magnetic order. Its competing phases and elements may have used any of our builds. Put on one zero, their energies agreed within 0.13 meV per atom in nine of ten, but about one magnetic run in fifty ended in another state."}, "notes": ["The moments are spins alone, and a site's is that within a sphere whose radius is about 0.4 of its atom's shortest bond.", "A label such as Mn1 counts that element's sites, in the structure's order.", "The values with spin–orbit coupling rest on a further run, with no atom moved and the spins started along c. All the others leave it out.", "Moments that are too large can reverse the polarisation's sign, as they do in iron.", "In our tests r²SCAN made most magnetic metals' net moments too large, a few by over half. A weak moment can be several times too large, and even a large one may not be real."], "caution": "Some of these results are doubtful; see the notes after them.", "values": {"magnetic_order": "ferrimagnetic", "kind_of_order_is_decided_in_this_method": true, "net_moment_μB_per_formula_unit": 7.23, "magnetisation_T": 0.75, "site_moments_μB": {"W": -0.35, "Mn1": -0.31, "Mn2": 2.08, "Al": -0.03, "B": -0.11}, "spin_polarisation_at_fermi_level_percent": -7, "with_spin_orbit": {"sizes_of_spin_moments_μB": {"W": 0.34, "Mn": {"from": 0.29, "to": 2.07}}, "net_spin_moment_μB_per_formula_unit": 7.23}, "without_it_on_the_same_k_points": {"sizes_of_spin_moments_μB": {"W": 0.35, "Mn": {"from": 0.29, "to": 2.08}}, "net_spin_moment_μB_per_formula_unit": 7.24}, "list_of_orders": [{"order": "parallel spins on Mn2 with Mn1 opposed", "energy_meV_per_magnetic_atom": 0}, {"order": "parallel spins", "energy_meV_per_magnetic_atom": 17.9}, {"order": "spins opposed in none of the Mn1–Mn2 pairs at 2.45 Å, all of the Mn2–Mn2 pairs at 2.74 Å and none of the Mn1–Mn1 pairs at 3.14 Å", "energy_meV_per_magnetic_atom": 19.2}]}, "structure": {"cell": {"a": 8.458, "c": 3.142}, "sites": [["W", "4g", 0.1743, 0.6743, 0], ["Mn", "2c", 0, 0.5, 0.5], ["Mn", "8j", 0.0686, 0.2187, 0.5], ["Al", "2a", 0, 0, 0], ["B", "4g", 0.3794, 0.8794, 0]], "relaxed_in": "r²SCAN", "starting_structure": "a calculated one from the Alexandria database"}, "ground_state": {"method": "r²SCAN", "program": "dft", "energy_above_hull_meV_per_atom": 133}, "notes_on_the_results": {"notes": ["By their coarse meshes of k-points, the list's energies can be several meV off.", "The polarisation is averaged over about 0.1 eV, and is negative since it favours the minority spin.", "This is the lowest state found from 18 collinear starts. The list's distances and energies, per magnetic atom, are from rougher runs with fewer k-points, on the structure relaxed from parallel spins. With the two compared states relaxed and with the full k-points, the best other state whose large spins aren't parallel lies 12.8 meV per magnetic atom higher. The list leaves out further states, from +42 up. The atoms that count as magnetic here are 4/5 of the Mn."]}}